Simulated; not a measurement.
{"formula": "Ag4Cu2F9", "space_group": "C2/c", "property": "relaxed structure and formation energy", "method": {"name": "r²SCAN+U (U = 3 eV on Cu)", "program": "dft", "known_error": "On oxides, oxysalts and halides of mono- and divalent Cu in our tests, each left out of the fit of its elements' energies, it missed measured formation enthalpies by 0.02 eV per atom on average. Its competing phases and elements may have used any of our builds. Put on one zero, their energies agreed within 0.13 meV per atom in nine of ten, but about one magnetic run in fifty ended in another state."}, "notes": ["The hull is built from a list of measured and predicted phases of these elements, in the same method. Most of those were relaxed by a learned potential and then loosely by DFT, which in a few left the potential's cell as it was.", "The energies of the metals with a U, and of O₂, F₂ and Cl₂, each have a shift that is fitted to measured formation enthalpies.", "The states at the Fermi level are averaged over about 0.1 eV.", "A label such as Ag1 counts that element's sites, in the structure's order.", "The formation energy is relative to fcc Ag, Cu's fitted energy and F₂'s fitted energy.", "Our list of phases has no other structure of this formula, so none was compared.", "r²SCAN+U can choose the wrong magnetic order, or give one to a crystal that really has none."], "caution": "Some of these results are doubtful; see the notes after them.", "structure": {"cell": {"a": 10.099, "b": 5.537, "c": 15.161, "beta": 92.68}, "sites": [["Ag", "8f", 0.1601, -0.0031, 0.1848], ["Ag", "8f", 0.1759, 0.03, 0.9834], ["Cu", "8f", 0.0121, 0.4876, 0.8475], ["F", "4e", 0, 0.2661, 0.25], ["F", "8f", -0.0013, 0.1825, 0.5869], ["F", "8f", 0.1365, 0.3354, 0.7738], ["F", "8f", 0.1254, 0.3564, 0.0964], ["F", "8f", 0.176, 0.3618, 0.4238]], "relaxed_in": "r²SCAN+U (U = 3 eV on Cu)", "before_relaxation": {"source": "a calculated one from the Alexandria database", "space_group": "C2/c", "cell": {"a": 10.21, "b": 5.753, "c": 15.093, "beta": 90.93}, "sites": [["Ag", "8f", 0.1632, 0.0258, 0.1872], ["Ag", "8f", 0.1747, 0.0018, 0.9822], ["Cu", "8f", 0.0065, 0.4699, 0.8475], ["F", "4e", 0, 0.2836, 0.25], ["F", "8f", 0.0075, 0.1824, 0.5838], ["F", "8f", 0.1294, 0.3193, 0.7643], ["F", "8f", 0.1367, 0.3714, 0.0967], ["F", "8f", 0.1622, 0.3832, 0.4131]]}}, "values": {"formation_energy_eV_per_atom": -1.444, "energy_above_hull_meV_per_atom": 57, "band_gap_eV": 0.0, "states_at_fermi_level_per_eV_per_atom": 0.34, "unenhanced_sommerfeld_coefficient_mJ_per_K2_per_mol_of_atoms": 0.8, "density_g_per_cm3": 5.72, "volume_Å3_per_atom": 14.12, "magnetic_order": "ferromagnetic", "kind_of_order_is_decided_in_this_method": false, "net_moment_μB_per_formula_unit": 3.0, "dimensions_of_bonding": 3, "is_polar": false, "nearest_neighbours_Å": {"Cu–F": 1.87, "Ag–F": 2.19}, "neighbours": {"Ag1": "6 F at 2.30 to 2.50 Å and 1 Ag at 3.07 Å [AgF₆ octahedron, angles 69 to 106°]", "Ag2": "6 F at 2.19 to 2.70 Å and 2 Ag at 2.89 and 3.07 Å [AgF₆ octahedron, uneven bonds, angles 76 to 110°]", "Cu": "6 F (5 at 1.87 to 2.14 and 1 at 2.47 Å) [CuF₆ octahedron, uneven bonds, angles 71 to 99°]", "F1": "2 Cu at 2.01 Å (95° apart) and 2 Ag at 2.44 Å", "F2": "1 Cu at 1.97 Å and 3 Ag (1 at 2.19, 1 at 2.37 and 1 at 2.70 Å)", "F3": "2 Cu at 1.91 and 2.47 Å and 2 Ag at 2.30 and 2.31 Å", "F4": "1 Cu at 1.87 Å and 3 Ag (1 at 2.42, 1 at 2.47 and 1 at 2.56 Å)", "F5": "1 Cu at 2.14 Å and 3 Ag (1 at 2.21, 1 at 2.35 and 1 at 2.50 Å)"}, "shortest_distances_of_other_pairs_Å": {"Cu–Cu": 2.96, "Ag–Cu": 3.22}, "lowest_mixture_of_other_formulas": [{"formula": "Ag2CuF4", "space_group": "P2_1/c", "share_of_atoms": 0.7, "formation_energy_eV_per_atom": -1.491, "structure_is_from": "our own calculations"}, {"formula": "AgF2", "space_group": "Pbca", "share_of_atoms": 0.2, "formation_energy_eV_per_atom": -1.342, "structure_is_from": "the Materials Project"}, {"formula": "CuF2", "space_group": "P2_1/c", "share_of_atoms": 0.1, "formation_energy_eV_per_atom": -1.878, "structure_is_from": "the Materials Project"}], "energy_above_that_mixture_meV_per_atom": 57}, "notes_on_the_results": {"notes": ["DFT reaches this structure both by itself and after a learned potential has taken the relaxation's first steps. No distortion of lower symmetry was looked for, except any that an order of spins or orbitals brings, so the crystal may be unstable against one.", "Through its 6 F, Ag1 shares a face with 1 Ag, edges with 3 Cu, and corners with 6 Ag (Ag–F–Ag 105 to 131°) and 3 Cu. Through its 6 F, Ag2 shares a face with 1 Ag, edges with 3 Ag, and corners with 3 Ag (Ag–F–Ag 112 to 131°) and 6 Cu. Through its 6 F, Cu shares a face with 1 Cu, edges with 3 Ag, and corners with 9 Ag.", "The magnetic order is undecided, since the lowest states are too close to rank with confidence.", "Occupations of the d shells' natural orbitals, out of 1 for each spin, with U = 3 eV on Cu: Cu, majority 1.00 × 2, 0.99 × 3 and minority 1.00 × 2, 0.99 × 2, 0.23.", "The electrons with a U may settle in several states, and this is the lowest that a search found in this cell.", "Its Fermi level lies about 0.2 eV below a gap of about 1.7 eV, with 2 holes between them for every 30 atoms.", "The crystal comes out as a metal with its U, which suits insulators: a U favours moments, and an order of charges or orbitals that would open a gap can be missed."]}, "run_times": {"relaxation_and_ground_state": ["The learned potential PET-MAD, first guess at the structure, which DFT may not use (30 atoms): 17 s on 4 vCPUs (AMD EPYC).", "r²SCAN+U single point, 28 runs: from 11 s (30 atoms, 72 k-points, light settings) to 5.0 min (120 atoms, 60 k-points, spin-polarised) on 16 vCPUs, summing to 27 min.", "r²SCAN+U single point, 2 runs (30 atoms, 15 k-points, spin-polarised, light settings): 19 to 23 s each on 4 vCPUs (AMD EPYC).", "r²SCAN+U search for the lowest filling of the orbitals, 3 runs (30 atoms, 9 k-points, spin-polarised, light settings): 35 s to 19 min each on 4 vCPUs (AMD EPYC), summing to 35 min.", "r²SCAN+U relaxation, 2 runs (30 atoms, spin-polarised): 54 s (50 k-points, 8 steps) and 3.2 min (98 k-points, 16 steps) on 16 vCPUs (AMD EPYC).", "r²SCAN+U single point with band energies, 2 runs (30 atoms, 240 k-points, spin-polarised): 65 s (bands at 5 k-points) and 2.2 min (bands at 164 k-points) on 16 vCPUs (AMD EPYC).", "Together these used 11 vCPU-hours."]}}